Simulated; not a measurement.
{"formula": "K3VF6", "space_group": "C2/m", "property": "refractive index and optical absorption", "method": {"name": "r²SCAN+U by independent particles, moved to HSE06's gap, without excitons, local fields, phonons or spin–orbit coupling", "program": "dft", "known_error": "We have no test on magnets, and in our tests on 54 other crystals with direct gaps over 1.2 eV, it missed the refractive index measured below the gap by 3% on average."}, "notes": ["In a magnet one shift for all transitions is crude, and those within an ion's own shell, which colour many such crystals, are missing.", "The onsets share the error of HSE06's gap. In our tests on 44 magnetic insulators of 3d metals, HSE06 missed the measured gap, mostly an edge of absorption, by 0.7 eV on average, and was usually too wide.", "Coordinates of k are in the reciprocal axes of the conventional cell.", "The remaining notes are on the crystal's structure and ground state.", "In our tests on five chlorides and bromides, the gap in r²SCAN with a U was up to 1.5 eV too narrow. We have tested no fluoride, whose gap may be several eV too narrow.", "r²SCAN+U can choose the wrong magnetic order, or give one to a crystal that really has none.", "With a U, an order of the d orbitals can distort a crystal far more than it really does."], "caution": "The crystal's structure or ground state is in some doubt; see the notes after the results.", "structure": {"cell": {"a": 10.429, "b": 6.074, "c": 6.266, "beta": 123.52}, "sites": [["K", "2a", 0, 0, 0], ["K", "4i", 0.241, 0, 0.7279], ["V", "2d", 0, 0.5, 0.5], ["F", "4i", 0.2918, 0, 0.1943], ["F", "8j", 0.0577, 0.2744, 0.347]], "relaxed_in": "r²SCAN+U (U = 1 eV on V)", "starting_structure": "a calculated one from the Materials Cloud three-dimensional crystals database, as copied in the data set Massive Atomic Diversity"}, "values": {"refractive_index_at_long_wavelengths": 1.42, "electronic_permittivity": 2.03, "refractive_index_at_589_nm": 1.43, "birefringence_at_long_wavelengths": 0.004, "birefringence_at_589_nm": 0.004, "abbe_number": 85, "onset_of_direct_absorption_at_1_per_μm_eV": 7.41, "onset_above_band_gap_eV": 3.71, "onset_of_direct_absorption_at_10_per_μm_eV": 7.66, "direct_absorption_at_589_nm_per_μm": 0, "efficiency_of_an_ideal_solar_cell_0.5_μm_thick_by_direct_absorption_percent": 0.1}, "ground_state": {"method": "r²SCAN+U", "program": "dft", "energy_above_hull_meV_per_atom": 5, "magnetic_order": "ferromagnetic", "kind_of_order_is_decided_in_this_method": false}, "notes_on_the_results": {"notes": ["Every transition is moved up by 1.83 eV, which makes the least direct gap 3.70 eV, as in HSE06. That is also its band gap, to within 0.02 eV.", "The transition across r²SCAN+U's least direct gap, at the zone-boundary point k = (1, 0, 0), is forbidden or nearly so: its Kane energy 2|p|²/m is under 0.01 eV. No transition at that point up to 3.0 eV higher has a mean Kane energy of 1 eV.", "Direct absorption that is under 1 per μm, but can still matter in a thick piece, begins at the least direct gap of 3.70 eV.", "Some polarisation reaches 1 per μm at 7.39 eV, and at 7.62 eV all of them do, a spread of 0.23 eV. The first polarisation lies perpendicular to the bc plane and the last at 5° from c, 84° apart. In between, the strongest absorption falls back to 0.77 per μm, at 7.50 eV.", "Up to 11 eV, the mean ε₂, smoothed, has peaks of 0.86 at 7.9 eV, 0.75 at 9.1 eV and 2.3 at 10.2 eV.", "The remaining notes are on the crystal's structure and ground state.", "The crystal's relaxation moved far from the starting structure.", "The crystal's relaxation began in space group Fm-3m with 10 atoms in the primitive cell, and didn't keep that symmetry.", "The crystal lies 5 meV per atom above another structure of this formula, one built by analogy in space group P2_1/c.", "The magnetic order is undecided, since the lowest states are too close to rank with confidence."]}, "run_times": {"this_property": ["HSE06 single point with band energies (10 atoms, 48 k-points, bands at 5 k-points, spin-polarised): 35 s on 16 vCPUs (AMD EPYC).", "r²SCAN+U single point with independent-particle optics, 2 runs (10 atoms, 6×6×6 k-mesh, spin-polarised): 24 s (1 k-point for the optics, 21 empty bands) and 1.9 min (40 empty bands) on 16 vCPUs (AMD EPYC).", "Together these used 45 vCPU-minutes."]}}